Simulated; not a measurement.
{"formula": "Ba4Zr3S10", "space_group": "I4/mmm", "property": "shifts of the vibrations at Γ with pressure", "method": {"name": "harmonic modes at Γ, from force constants by displacements in r²SCAN+rVV10, in cells with 2% less and more volume, with the shape and atoms relaxed", "program": "The DFT code, with our own scripts for the modes and their slopes", "known_error": "In our tests on 14 insulators without moments, half of 62 measured slopes, all under 10 cm⁻¹ per GPa, were met within 0.4, and nine in ten within 1.1."}, "notes": ["A Grüneisen parameter is −d ln ν/d ln V, and a slope is that times the frequency over the bulk modulus, both at zero pressure and 0 K.", "Under 50 cm⁻¹ neither a Grüneisen parameter nor a slope counts as a value, since a small error in the forces can change them much.", "In our tests, two codes' Grüneisen parameters differed by up to 0.15 for lines above 170 cm⁻¹, and mostly by up to 0.4 for those from 90 to 150, and none under 90 was compared. For a line near 90 cm⁻¹ that pressure softens fast, they were −5.9 and −4.4.", "Polar modes are taken at their transverse frequencies.", "Wavevectors q are in the reciprocal axes of the conventional cell."], "caution": "Some of these results are doubtful; see the notes after them.", "structure": {"cell": {"a": 5.001, "c": 35.61}, "sites": [["Ba", "4e", 0, 0, 0.3001], ["Ba", "4e", 0, 0, 0.4322], ["Zr", "2a", 0, 0, 0], ["Zr", "4e", 0, 0, 0.143], ["S", "4c", 0, 0.5, 0], ["S", "4e", 0, 0, 0.0705], ["S", "4e", 0, 0, 0.2132], ["S", "8g", 0, 0.5, 0.1392]], "relaxed_in": "r²SCAN+rVV10", "starting_structure": "a calculated one from the Materials Project"}, "values": {"highest_mode_slope_cm-1_per_GPa": 8.2, "highest_mode_gruneisen_parameter": 1.41, "least_gruneisen_parameter_of_modes_from_50_cm-1": -0.1, "modes": [{"frequency_cm-1": 31, "symmetry": "Eg", "allowed_in": "Raman", "gruneisen_parameter": null, "slope_cm-1_per_GPa": null, "kinetic_energy_and_motion": "Ba 61%, Zr 23%, S 16%"}, {"frequency_cm-1": 32, "symmetry": "Eu", "allowed_in": "infrared", "gruneisen_parameter": null, "slope_cm-1_per_GPa": null, "kinetic_energy_and_motion": "Ba 74%, Zr 15%"}, {"frequency_cm-1": 41, "symmetry": "Eg", "allowed_in": "Raman", "gruneisen_parameter": null, "slope_cm-1_per_GPa": null, "kinetic_energy_and_motion": "Ba 96%"}, {"frequency_cm-1": 57, "symmetry": "Eu", "allowed_in": "infrared", "gruneisen_parameter": 3.8, "slope_cm-1_per_GPa": 3.1, "kinetic_energy_and_motion": "S 45%, Ba 37%, Zr 18%"}, {"frequency_cm-1": 65, "symmetry": "A2u", "allowed_in": "infrared", "gruneisen_parameter": 2.7, "slope_cm-1_per_GPa": 2.5, "kinetic_energy_and_motion": "Ba 80%"}, {"frequency_cm-1": 67, "symmetry": "Eu", "allowed_in": "infrared", "gruneisen_parameter": 1.4, "slope_cm-1_per_GPa": 1.4, "kinetic_energy_and_motion": "Zr 41%, S 40%, Ba 19%"}, {"frequency_cm-1": 73, "symmetry": "Eg", "allowed_in": "Raman", "gruneisen_parameter": 2.4, "slope_cm-1_per_GPa": 2.5, "kinetic_energy_and_motion": "Zr 41%, Ba 30%, S 28%"}, {"frequency_cm-1": 73, "symmetry": "A1g", "allowed_in": "Raman", "gruneisen_parameter": 2.0, "slope_cm-1_per_GPa": 2.1, "kinetic_energy_and_motion": "Ba 95%"}, {"frequency_cm-1": 79, "symmetry": "Eu", "allowed_in": "infrared", "gruneisen_parameter": -0.1, "slope_cm-1_per_GPa": -0.1, "kinetic_energy_and_motion": "S 74%, Zr 26%"}, {"frequency_cm-1": 88, "symmetry": "Eu", "allowed_in": "infrared", "gruneisen_parameter": 0.8, "slope_cm-1_per_GPa": 1.0, "kinetic_energy_and_motion": "Zr 56%, S 34%"}, {"frequency_cm-1": 99, "symmetry": "A2u", "allowed_in": "infrared", "gruneisen_parameter": 2.6, "slope_cm-1_per_GPa": 3.7, "kinetic_energy_and_motion": "Ba 50%, S 32%, Zr 18%"}, {"frequency_cm-1": 101, "symmetry": "A1g", "allowed_in": "Raman", "gruneisen_parameter": 2.4, "slope_cm-1_per_GPa": 3.5, "kinetic_energy_and_motion": "Ba 95%"}, {"frequency_cm-1": 102, "symmetry": "Eg", "allowed_in": "Raman", "gruneisen_parameter": 1.2, "slope_cm-1_per_GPa": 1.7, "kinetic_energy_and_motion": "S 73%, Zr 27%"}, {"frequency_cm-1": 109, "symmetry": "B2u", "allowed_in": "neither Raman nor infrared", "gruneisen_parameter": -0.1, "slope_cm-1_per_GPa": -0.1, "kinetic_energy_and_motion": "S 100%"}, {"frequency_cm-1": 110, "symmetry": "Eu", "allowed_in": "infrared", "gruneisen_parameter": 1.4, "slope_cm-1_per_GPa": 2.3, "kinetic_energy_and_motion": "S 87%"}, {"frequency_cm-1": 111, "symmetry": "A1g", "allowed_in": "Raman", "gruneisen_parameter": 2.1, "slope_cm-1_per_GPa": 3.4, "kinetic_energy_and_motion": "Zr 61%, S 35%"}, {"frequency_cm-1": 112, "symmetry": "Eg", "allowed_in": "Raman", "gruneisen_parameter": 0.9, "slope_cm-1_per_GPa": 1.5, "kinetic_energy_and_motion": "S 87%"}, {"frequency_cm-1": 115, "symmetry": "Eu", "allowed_in": "infrared", "gruneisen_parameter": 0.7, "slope_cm-1_per_GPa": 1.1, "kinetic_energy_and_motion": "S 96%"}, {"frequency_cm-1": 133, "symmetry": "B1g", "allowed_in": "Raman", "gruneisen_parameter": 0.7, "slope_cm-1_per_GPa": 1.3, "kinetic_energy_and_motion": "S 100%"}, {"frequency_cm-1": 136, "symmetry": "Eg", "allowed_in": "Raman", "gruneisen_parameter": 0.7, "slope_cm-1_per_GPa": 1.3, "kinetic_energy_and_motion": "S 100%"}, {"frequency_cm-1": 137, "symmetry": "B2u", "allowed_in": "neither Raman nor infrared", "gruneisen_parameter": 0.7, "slope_cm-1_per_GPa": 1.3, "kinetic_energy_and_motion": "S 100%"}, {"frequency_cm-1": 137, "symmetry": "A2u", "allowed_in": "infrared", "gruneisen_parameter": 0.4, "slope_cm-1_per_GPa": 0.9, "kinetic_energy_and_motion": "S 60%, Zr 39%"}, {"frequency_cm-1": 150, "symmetry": "A2u", "allowed_in": "infrared", "gruneisen_parameter": 1.6, "slope_cm-1_per_GPa": 3.5, "kinetic_energy_and_motion": "Zr 41%, S 40%, Ba 18%"}, {"frequency_cm-1": 211, "symmetry": "A1g", "allowed_in": "Raman", "gruneisen_parameter": 0.49, "slope_cm-1_per_GPa": 1.5, "kinetic_energy_and_motion": "S 74%, Zr 21%"}, {"frequency_cm-1": 221, "symmetry": "A2u", "allowed_in": "infrared", "gruneisen_parameter": 0.38, "slope_cm-1_per_GPa": 1.2, "kinetic_energy_and_motion": "S 51%, Zr 49%"}, {"frequency_cm-1": 300, "symmetry": "A2u", "allowed_in": "infrared", "gruneisen_parameter": 2.0, "slope_cm-1_per_GPa": 8.6, "kinetic_energy_and_motion": "S 92%; stretches Zr–S"}, {"frequency_cm-1": 344, "symmetry": "Eu", "allowed_in": "infrared", "gruneisen_parameter": 2.3, "slope_cm-1_per_GPa": 11.3, "kinetic_energy_and_motion": "S 93%; stretches Zr–S"}, {"frequency_cm-1": 344, "symmetry": "Eg", "allowed_in": "Raman", "gruneisen_parameter": 2.28, "slope_cm-1_per_GPa": 11.3, "kinetic_energy_and_motion": "S 93%; stretches Zr–S"}, {"frequency_cm-1": 348, "symmetry": "Eu", "allowed_in": "infrared", "gruneisen_parameter": 2.33, "slope_cm-1_per_GPa": 11.7, "kinetic_energy_and_motion": "S 93%; stretches Zr–S"}, {"frequency_cm-1": 351, "symmetry": "A1g", "allowed_in": "Raman", "gruneisen_parameter": 1.2, "slope_cm-1_per_GPa": 6.0, "kinetic_energy_and_motion": "S 86%; stretches Zr–S"}, {"frequency_cm-1": 394, "symmetry": "A2u", "allowed_in": "infrared", "gruneisen_parameter": 1.41, "slope_cm-1_per_GPa": 8.0, "kinetic_energy_and_motion": "S 89%; stretches Zr–S"}, {"frequency_cm-1": 407, "symmetry": "A1g", "allowed_in": "Raman", "gruneisen_parameter": 1.41, "slope_cm-1_per_GPa": 8.2, "kinetic_energy_and_motion": "S 95%; stretches Zr–S"}], "bulk_modulus_GPa": 70, "percent_change_of_axes_for_1_percent_of_volume": {"a": 0.32, "c": 0.36}}, "ground_state": {"method": "r²SCAN+rVV10", "program": "dft", "energy_above_hull_meV_per_atom": 13, "magnetic_order": "none"}, "notes_on_the_results": {"notes": ["Its harmonic spectrum, by frozen waves, has a mode of 86i cm⁻¹ at q = (1/2, 1/2, 0), so the crystal may distort at 0 K, and all of this is for the undistorted structure.", "The remaining notes are on the crystal's structure and ground state.", "At its size, the gap in r²SCAN+rVV10 is typically 20 to 40% too narrow, by our tests, and can be under half the real one."]}, "run_times": {"this_property": ["r²SCAN+rVV10 relaxation in a fixed cell, 5 runs (17 atoms, 128 k-points): from 13 s (3 steps) to 22 s (5 steps) on 16 vCPUs (AMD EPYC), summing to 85 s.", "r²SCAN+rVV10 finite-difference Γ-point phonons with their ground state, 4 runs (17 atoms): from 83 s (49 k-points) to 4.1 min (200 k-points) on 16 vCPUs (AMD EPYC), summing to 14 min.", "Together these used 4.0 vCPU-hours."]}}